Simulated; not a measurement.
{"formula": "Ga2O3", "space_group": "C2/m", "property": "point defect", "of": {"defect": "Cl on O's site", "site": ["O", "4i", 0.1642, 0, 0.6092]}, "method": {"name": "HSE06 supercell at one k-point, with the atoms relaxed from where r²SCAN left them after a search in PBEsol, and corrected for its size, with r²SCAN's changes of energy in a larger supercell of 160 atoms", "program": "VASP 6.6.1, with our DFT code for the band gap and the permittivities, and pydefect 0.10.1 for the correction", "known_error": "Twenty donors' levels were 0.13 eV from measured ones on average, but the eight deeper than 0.1 eV were 0.3 off and the worst 1.2; those tests had no larger supercell and no relaxation in the hybrid."}, "notes": ["Only the nearest neighbours are listed, so longer bonds may be left out. An element's sites are numbered in the order in which the structure lists them.", "The remaining notes are on the crystal's structure and ground state.", "The gap in r²SCAN is typically 20 to 30% too narrow, by our tests."], "caution": "Some of these results are doubtful; see the notes after them.", "structure": {"cell": {"a": 12.255, "b": 3.039, "c": 5.808, "beta": 103.81}, "sites": [["Ga", "4i", 0.0905, 0, 0.2948], ["Ga", "4i", 0.3413, 0, 0.1855], ["O", "4i", 0.1642, 0, 0.6092], ["O", "4i", 0.1733, 0, 0.0635], ["O", "4i", 0.4963, 0, 0.7562]], "relaxed_in": "r²SCAN", "starting_structure": "a measured one from the Crystallography Open Database"}, "values": {"host_band_gap_eV": 4.21, "stable_charges": [1, 0], "further_charges_may_be_stable": true, "transition_levels": [{"charges": "+1/0", "above_valence_band_eV": 4.18, "below_conduction_band_eV": 0.03, "kind": "shallow donor"}]}, "ground_state": {"method": "r²SCAN", "program": "our DFT code", "energy_above_hull_meV_per_atom": 0, "magnetic_order": "none"}, "notes_on_the_results": {"notes": ["Charges from +1 to −1 were calculated, in a supercell of 80 atoms whose images lie 9.5 Å apart. There, at one mean-value k-point, away from Γ, VASP relaxed 26 defect structures with PBEsol, and then, with r²SCAN, the best at each charge that the defect held. A relaxation stops, often at its first step in the second functional, once it is predicted to gain under 4 meV more in the first or 8 meV in the second, and that gain is counted. One that runs out of steps may have up to 50 meV left. The size correction (after Kumagai and Oba) uses a static permittivity of 10.0 to 12.4 by axis. Each of three sites of O had its own search through the charges. The numbers here are for the site O1, on which the defect costs least in r²SCAN, to within 0.05 eV, at a charge of +1.", "VASP then relaxed the perfect cell and two of the defect's structures in HSE06, on the same lattice. The perfect cell's atoms moved by up to 0.01 Å, which gained 0.03 eV, and the defect's structures were given the same moves beforehand. The valence-band top is the perfect cell's highest level, moved by r²SCAN's step from its k-point to the true top. The gap of 4.21 eV is HSE06's by our DFT code on r²SCAN's structure, plus the 0.03 eV by which relaxing widened it at the cell's k-point.", "With r²SCAN, VASP also relaxed the states that are stable or nearly so in a larger supercell, of 160 atoms whose images lie 12.2 Å apart, and corrected them likewise. That changed their energies by +0.02 eV at +1. HSE06 wasn't run in that cell, and its energies at those charges are given the same changes.", "As the Fermi level rises through the gap, the defect's charge goes from +1 to 0. (+1/0) is shallow: no deeper state of its electron was found, and a hydrogen-like model with a calculated band mass of 0.26 free-electron masses binds it by roughly 0.03 eV. No negative state was found to be stable in the gap.", "Counting from the valence-band top, the study from r²SCAN's energies, in HSE06's gap of 4.18 eV on r²SCAN's structure, has (+1/0) shallow, about 0.03 eV from the conduction-band bottom by a hydrogen-like model.", "At a charge of +1, it has 3 Ga at 2.29 to 2.39 Å, where O had 3 Ga at 1.83 to 1.94 Å, and lies 0.4 Å off the site.", "In HSE06 some of the charge is in a band at a charge of 0, so that state is left out.", "The defect's own relaxation in HSE06 gained 0.03 eV at +1.", "At a charge of −1 the extra electrons spread widely from each of the search's usual starting structures that settled in PBEsol, whose conduction band lies too low. So four distorted starting structures were relaxed again at a k-point where that band lies 1.18 eV higher. None gave a settled structure with those electrons localised in the gap. A DX centre isn't ruled out.", "The levels on the other sites are only for information, and are from r²SCAN's energies in the first supercell, counted from HSE06's valence-band top. On O2 it costs 0.63 eV more in mid-gap, and has (+1/0) shallow, about 0.03 eV from the conduction-band bottom by a hydrogen-like model. On O3 it costs 0.85 eV more in mid-gap, and has (+1/0) shallow, about 0.03 eV from the conduction-band bottom by a hydrogen-like model.", "These further numbers aren't settled. A state at a charge of 0 isn't counted, since some of the charge is in a band. If it is counted, then by HSE06's own states, at +1 and 0, (+1/0) lies 0.57 eV inside the conduction band. The energy of so spread an electron depends on the cell. At its one k-point, the perfect crystal's lowest empty level lies 0.88 eV above the conduction-band bottom, and the electron gains up to 0.16 eV by exchange with itself.", "A shallow level's depth isn't the hybrid's own, since the model takes its mass and permittivity from the study in r²SCAN. HSE06 often makes so wide a gap too narrow, by a few tenths of an eV or, in the widest, by over 2 eV, so levels may lie further from one edge or both than is given, and one just inside the true gap may be missed."]}, "run_times": {"this_property": ["Our DFT code, r²SCAN single point (10 atoms, 96 k-points): 14 s on 4 vCPUs (Intel Xeon).", "Our DFT code, HSE06 single point with band energies (10 atoms, 72 k-points, bands at 5 k-points): 32 s on 16 vCPUs (Intel Xeon).", "Our DFT code, r²SCAN single point with band energies (10 atoms, 200 k-points, bands at 4 k-points): 5 s on 4 vCPUs (Intel Xeon).", "Our DFT code, r²SCAN DFPT Γ-point phonons, permittivity and Born charges with their ground state (10 atoms, 96 k-points, further k-points of its own for the field's response): 20 s on 16 vCPUs (Intel Xeon).", "pydefect, finite-size charge corrections, 25 runs: 2 to 3 s each on 4 vCPUs (AMD EPYC), summing to 55 s.", "Its runs, timed or not, include those on the perfect crystal, and the semilocal search for the defect's structures."]}}